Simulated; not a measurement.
{"formula": "Ta2Pd4Pt", "space_group": "C2/m", "property": "Bader charges", "method": {"name": "r²SCAN, with Bader's analysis of the density", "program": "our DFT code", "known_error": "In our tests on over 100 crystals, our DFT code's and VASP's mean charges of an element differed by 0.01 e in the median, and by about 0.3 e at most, in perchlorates, where our DFT code's match a calculation with all the electrons."}, "notes": ["Sites are numbered by element in the order of the structure's list, and are given only where an element's atoms differ by 0.05 e or more.", "A Bader charge is not an oxidation state: in a salt it's usually smaller, and in an alloy it also counts how the atoms share the space.", "Our own script averages the atoms' charges, and gives any maximum of the density on a bond between two like atoms of a non-metal or metalloid to those atoms.", "Electrons between the atoms, as in an electride, count as an atom's unless the density has a maximum there.", "The values leave out spin–orbit coupling."], "values": {"mean_charges_e": {"Ta": 1.58, "Pd": -0.56, "Pt": -0.91}, "charges_of_unlike_sites_e": {"Pd1": -0.66, "Pd2": -0.46}, "mean_basin_volumes_Å3": {"Ta": 13.0, "Pd": 16.1, "Pt": 18.1}}, "structure": {"cell": {"a": 9.013, "b": 3.786, "c": 6.39, "beta": 96.21}, "sites": [["Ta", "4i", 0.4225, 0, 0.2727], ["Pd", "4i", 0.1372, 0, 0.4305], ["Pd", "4i", 0.2856, 0, 0.8566], ["Pt", "2a", 0, 0, 0]], "relaxed_in": "r²SCAN", "starting_structure": "a calculated one from the Alexandria database"}, "ground_state": {"method": "r²SCAN", "program": "our DFT code", "energy_above_hull_meV_per_atom": 45, "magnetic_order": "none"}, "run_times": {"this_property": ["Our DFT code, r²SCAN single point with Bader charges (7 atoms, 810 k-points): 24 s on 4 vCPUs (AMD EPYC)."]}}